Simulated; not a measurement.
{"formula": "C20H10O18Sm2", "space_group": "P-1", "property": "orbital make-up of the electronic states", "method": {"name": "r²SCAN+rVV10, with Löwdin's projections of the states", "program": "our DFT code", "known_error": "In our tests on 61 crystals, our DFT code and VASP agreed within 0.05 eV on a centre and 1 point on a share nine times in ten, but another choice of orbitals often changes a share by 10 to 60% of itself, and typically moves a centre by 0.1 eV, or by 0.3 for an early metal's d and 0.7 for a metal's p."}, "notes": ["Our DFT code projects the states on free atoms' orbitals, made orthogonal by Löwdin's method, and our own script averages over energy, so counts and shares are approximate.", "A shell's centre is the mean energy of the middle 80% of its filled states, over all its element's atoms, and its marks are the means around their 10% and 90% points. Its count includes its share of the bonds, so a formally empty shell has one too.", "What a shell has below the lowest energy that is counted, as in the 2s bands of N, O and F, is left out, so its count can be short.", "Energies are from the valence-band top, and states are counted down to −12 eV. A shell may have gaps between its marks, so its centre is a mean and needn't be a level. Weight in a distant band can pull a mark far out, and the centre too.", "The shares of the highest filled and the lowest empty state are means over any states that are degenerate with them. Those within 0.3 eV can differ, since a flatter band nearby can outweigh that state.", "The rest of the states lies in shells that aren't named, such as most elements' outer s, or in no orbital, as between the atoms. Most metals' empty p shells aren't projected on, so their neighbours' counts and shares take in part of that weight.", "The d shell of Sm is wide enough to take in part of the neighbours' states, so its weight in the filled states can be too high.", "The remaining notes are on the crystal's structure and ground state.", "Sm is calculated as trivalent, with its 4f electrons held in the core, so their moment and levels are left out. Its PAW file is pslibrary's, regenerated with an added f projector that was set by agreement with VASP.", "Sm's empty 4f level may really lie below the conduction band, and narrow the gap.", "The gap in r²SCAN+rVV10 is usually too narrow, unless a real 4f level lies inside it."], "structure": {"cell": {"a": 6.302, "b": 9.28, "c": 9.369, "alpha": 88.14, "beta": 73.75, "gamma": 76.63}, "sites": [["Sm", "2i", 0.1504, 0.0593, 0.2806], ["H", "2i", 0.0217, 0.4228, 0.2598], ["H", "2i", 0.1776, 0.0734, 0.8136], ["H", "2i", 0.3185, 0.0088, 0.6559], ["H", "2i", 0.2079, 0.5637, 0.3651], ["H", "2i", 0.3084, 0.3413, 0.9], ["C", "2i", 0.1599, 0.6257, 0.8532], ["C", "2i", 0.3101, 0.2733, 0.4137], ["C", "2i", 0.332, 0.5638, 0.9322], ["C", "2i", 0.3358, 0.5359, 0.4247], ["C", "2i", 0.3454, 0.7981, 0.413], ["C", "2i", 0.3917, 0.4104, 0.9457], ["C", "2i", 0.3918, 0.8235, 0.9803], ["C", "2i", 0.4075, 0.3892, 0.4604], ["C", "2i", 0.4271, 0.6463, 0.4632], ["C", "2i", 0.4405, 0.656, 0.9877], ["O", "2i", 0.0816, 0.5259, 0.8003], ["O", "2i", 0.0988, 0.7598, 0.8369], ["O", "2i", 0.1452, 0.3133, 0.357], ["O", "2i", 0.153, 0.8756, 0.486], ["O", "2i", 0.1648, 0.0448, 0.7189], ["O", "2i", 0.2172, 0.8983, 0.0704], ["O", "2i", 0.3904, 0.1384, 0.4285], ["O", "2i", 0.4546, 0.8407, 0.293], ["O", "2i", 0.4612, 0.1243, 0.1116]], "relaxed_in": "r²SCAN+rVV10", "starting_structure": "a measured one from the Crystallography Open Database"}, "values": {"filled_shells": {"Sm 5d": {"electrons_per_atom": 1.2, "centre_eV": -4.07, "lower_mark_eV": -7.5, "upper_mark_eV": -1.1}, "H 1s": {"electrons_per_atom": 0.5, "centre_eV": -6.46, "lower_mark_eV": -10.0, "upper_mark_eV": -3.4}, "C 2p": {"electrons_per_atom": 2.4, "centre_eV": -5.16, "lower_mark_eV": -9.8, "upper_mark_eV": -1.0}, "O 2p": {"electrons_per_atom": 4.7, "centre_eV": -3.46, "lower_mark_eV": -7.4, "upper_mark_eV": -0.9}}, "shares_within_0.3_eV_of_the_valence_band_top_percent": {"O 2p": 61, "C 2p": 37, "Sm 5d": 1, "the rest": 1}, "shares_within_0.3_eV_of_the_conduction_band_bottom_percent": {"C 2p": 72, "O 2p": 24, "Sm 5d": 1, "the rest": 3}, "shares_of_the_highest_filled_state_percent": {"O 2p": 64, "C 2p": 35, "the rest": 1}, "shares_of_the_lowest_empty_state_percent": {"C 2p": 72, "O 2p": 23, "the rest": 4}}, "ground_state": {"method": "r²SCAN+rVV10", "program": "our DFT code", "energy_above_hull_meV_per_atom": 132, "magnetic_order_without_4f_moments": "none"}, "run_times": {"this_property": ["Our DFT code, r²SCAN+rVV10 single point with density of states (50 atoms, 45 k-points, 420-point k-mesh for the density of states): 1.9 min on 16 vCPUs (AMD EPYC)."]}}